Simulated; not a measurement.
{"step": "AlH(CH3)Cl* → AlH(CH3)* + Cl*", "face": "NiAl(100)", "about": "Part of a network of reactions for the thermal atomic layer deposition of NiAl on itself. The slab was cut from the crystal at rev-vdW-DF2's lattice (a = 2.881 Å), and is 8.6 Å thick, with its lowest 57% of atoms held and Al outermost. In rev-vdW-DF2 its surface energy is 26% above that of the lowest face that was tried, (110), at chemical potentials midway between those of the film's equilibria with its two neighbouring solids. In rev-vdW-DF2's tests of this slab with Cl, CO and an adatom, a finer k-mesh than the energies' moved an energy of adsorption by up to 0.02 eV (1.4%), a wider cell (where the site was the same) by 0.007 eV (0.4%), and more held layers by 0.03 eV (1.9%), where the percentages are of those energies' mean size.", "method": "Plane-wave PAW DFT in our DFT code. rev-vdW-DF2 made the structures and vibrations, from starts that learned potentials proposed, and r²SCAN+rVV10, optB88-vdW and RPBE are single points on those structures. optB88-vdW is close kin to rev-vdW-DF2, so their agreement shows little, and RPBE has no dispersion, so it binds large fragments too weakly. A star marks what is adsorbed. Each fragment is alone in its cell on a clean face, where a film that grows is crowded and rough. Energies are electronic, with no zero-point energy unless they say so. The slab is Al48Ni36, with its lowest 48 atoms held, in a cell of 1.00 nm² by 27.5 Å, with a dipole correction. Its k-mesh is 2×2 shifted for structures and 3×3 shifted for energies, which are extrapolated from a Gaussian smearing of 0.2 eV. Each energy had a search for lower electronic states. rev-vdW-DF2's also tested for a magnet, and the other methods have spin only where it found one. Wavenumbers are with the slab held still, so by the reduced mass the stretch of a bond to one of its atoms is too low, by up to about half where that atom is much the lighter. Reactants and products are each at their lowest found, and apart, from runs that aren't among those timed here. Free molecules and solids were relaxed in rev-vdW-DF2 too, in cells and meshes of their own, and each method has one cutoff for them and the slab. Atoms count as bonded within 1.22 times the sum of their covalent radii plus 0.1 Å, and hollows of different stacking aren't told apart.", "search": "The learned potential PET-MAD began 18 scans and 40 guesses with the bonds half made, and refined the lowest, which it also tried at 24 other places. Another learned potential climbed from 32 copies of the lowest tops. DFT tried 4 of the lowest paths, and a lower one may exist. Moves between sites and conformers are taken to be faster than the step. One calculator jumped between all these structures, which is the likely cause of any warning on its trajectory's energy.", "known_errors": ["Against 15 barriers of small molecules on Ru, Rh, Ir and NiAl, derived from measurements (three are those of functionals that match molecular beams, one of them RPBE), the mean absolute error was 0.41 eV (46% of the mean size) in rev-vdW-DF2, 0.50 (55%) in r²SCAN+rVV10, 0.35 (39%) in optB88-vdW and 0.16 (18%) in RPBE. On average rev-vdW-DF2 put the 7 from the gas 0.56 eV (77%) too low, the 5 splittings on the surface 0.29 eV (31%) too low and the 3 recombinations 0.28 eV (22%) too high. In rev-vdW-DF2, 29 differences between them of over 0.2 eV (0.87 on average) were 58% off, and 86% had the right sign. So rev-vdW-DF2 missed our pass mark (0.2 eV and 25%, with differences under 50% off and 85% right in sign). RPBE met it. Trends between faces are barely tested. No measured case had a halogen, a precursor or a large ligand, or was on Mo or a silicide.", "In all 26 whole reactions that were checked against tabulated enthalpies (of metal halides, carbonyls and RuO₄), all four methods put the way from the gaseous precursor to the film too far uphill, by a mean 1.6 to 1.9 eV a molecule (47% to 57% of the mean size). Their spread doesn't show this error, and how it's shared among the steps is unknown.", "A random 162 steps were searched again on PET-MAD alone, about three times as hard and from another seed. In rev-vdW-DF2 its top was over 0.1 eV lower (about 14% of a typical barrier) in 24, and that much higher in 11. Only 10 of the lower ones were converged saddles that lead to the products, and those were at most 0.5 eV lower.", "As a test of the program alone, VASP made r²SCAN+rVV10 single points on the same structures for 1099 steps of smaller fragments without spin. Its barriers differed from our DFT code's by a mean 0.004 eV (0.6% of their mean size), and by at most 0.03."], "outcome": "The top is a saddle that was converged on DFT's forces, with a negative curvature along its mode. DFT relaxations from its two sides gave the structures before and after it. Those could stop at 0.05 eV/Å, so either may be a shelf and no true minimum.", "top_above_the_reactants_eV": {"rev-vdW-DF2": 0.18, "r²SCAN+rVV10": 0.22, "optB88-vdW": 0.17, "RPBE": 0.17, "range": "0.05 eV, 27% of their mean size (0.05 eV without RPBE)"}, "top_above_the_free_molecule_eV": {"rev-vdW-DF2": -2.35, "r²SCAN+rVV10": -2.55, "optB88-vdW": -2.39, "RPBE": -1.69, "range": "0.86 eV, 38% of their mean size (0.20 eV without RPBE)", "signs": "agree"}, "reaction_energy_eV": {"rev-vdW-DF2": -0.27, "r²SCAN+rVV10": -0.3, "optB88-vdW": -0.25, "RPBE": -0.35, "range": "0.10 eV, 34% of their mean size (0.05 eV without RPBE)", "signs": "agree"}, "rates": {"about": "By transition-state theory, at kT/h over the highest in free energy of the top and the two sides, with no tunnelling, diffusion or count of equivalent paths. Where two fragments meet, a constant is per site, and is to be multiplied by both coverages. The adsorbate's atoms vibrate harmonically on a rigid slab, with imaginary modes and those under 50 cm⁻¹ raised to that, which understates the entropy of what is loosely bound.", "°C": [200, 300, 400], "forward": {"rev-vdW-DF2_zero_point_change_to_the_top_eV": -0.02, "rev-vdW-DF2_prefactor_over_the_top_at_300_°C_per_s": "1.2e+13", "log10_rate_constant_per_s": {"rev-vdW-DF2": [11.3, 11.6, 11.9], "r²SCAN+rVV10": [10.8, 11.3, 11.6], "optB88-vdW": [11.4, 11.7, 11.9], "RPBE": [11.5, 11.8, 12.0], "range": [0.7, 0.5, 0.4], "range_without_RPBE": [0.6, 0.4, 0.3]}}, "backward": {"rev-vdW-DF2_zero_point_change_to_the_top_eV": 0.01, "rev-vdW-DF2_prefactor_over_the_top_at_300_°C_per_s": "6.7e+12", "log10_rate_constant_per_s": {"rev-vdW-DF2": [7.9, 8.8, 9.4], "r²SCAN+rVV10": [7.1, 8.1, 8.8], "optB88-vdW": [8.3, 9.1, 9.6], "RPBE": [7.2, 8.2, 8.9], "range": [1.2, 1.0, 0.8], "range_without_RPBE": [1.2, 1.0, 0.8]}}, "from_the_gas": {"about": "Of an ideal gas that is trapped at every collision, and then either leaves or takes this step, on 15 sites a nm².", "collisions_per_site_and_s_at_10_Pa": [9100.0, 8300.0, 7600.0], "log10_chance_per_collision": {"rev-vdW-DF2": [0.0, 0.0, 0.0], "r²SCAN+rVV10": [0.0, 0.0, 0.0], "optB88-vdW": [0.0, 0.0, 0.0], "RPBE": [0.0, 0.0, 0.0], "range": [0.0, 0.0, 0.0], "range_without_RPBE": [0.0, 0.0, 0.0]}}}, "in_rev-vdW-DF2": {"apart": {"AlH(CH3)Cl*": "Al to 2 Al; Cl to 1 Al; H to 1 Al", "AlH(CH3)*": "Al to 4 Al; H to 1 Al", "Cl*": "Cl to 2 Al"}, "along_the_path": {"before": {"eV_against_the_top_on_the_structures_mesh": -0.19, "parting_Al1–Cl6_Å": 2.42, "bonded": "Al to 2 Al; Cl to 1 Al; H to 1 Al"}, "top": {"eV_against_the_top_on_the_structures_mesh": 0.0, "parting_Al1–Cl6_Å": 3.2, "bonded": "Al to 2 Al; Cl to 1 Al; H to 1 Al"}, "after": {"eV_against_the_top_on_the_structures_mesh": -0.35, "parting_Al1–Cl6_Å": 4.61, "bonded": "Al to 4 Al; Cl to 1 Al; H to 1 Al"}}, "at_the_top": {"bonds_to_the_slab_Å": {"Al1–Al(s)": [2.53, 2.85], "Cl6–Al(s)": [2.23], "H7–Al(s)": [1.7]}, "own_bonds_Å": {"Al1–C2": 1.96, "C2–H3": 1.1, "C2–H4": 1.1, "C2–H5": 1.1, "Al1–H7": 1.75}, "bader_charge_e": -1.42, "bader_charges_e": {"Al1": 0.97, "C2": -0.73, "H3": 0.01, "H4": 0.01, "H5": 0.02, "Cl6": -0.85, "H7": -0.85}, "work_function_eV": {"clean": 4.22, "with_it": 4.32}, "largest_move_of_a_slab_atom_Å": 0.14, "wavenumbers_cm-1": "93i 17 53 64 80 89 164 218 262 520 629 634 649 1135 1166 1394 1394 1513 2940 3018 3028", "structure_Å": "Al1 0.00 0.00 2.22; C2 -0.16 0.24 4.16; H3 0.04 -0.71 4.68; H4 -1.18 0.56 4.43; H5 0.55 0.99 4.53; Cl6 3.15 -0.55 2.29; H7 0.92 1.37 1.63; Al(s) 1.13 1.28 -0.05; Al(s) -0.42 -1.19 0.03; Al(s) 3.55 -0.36 0.11"}}, "notes": ["No barrier was sought between the gas and its adsorbed state."], "run_times": ["a search for a fragment's poses with the learned potential PET-MAD (91 atoms): 503 s on 16 vCPUs (AMD EPYC).", "a search for a step's saddles with the learned potential PET-MAD (91 atoms): 502 s on 16 vCPUs (AMD EPYC).", "rev-vdW-DF2 search for a saddle and its ends in our DFT code, with the learned potential PET-MAD choosing the steps, 2 runs (91 atoms): 390 to 954 s each on 16 vCPUs (Intel Xeon).", "rev-vdW-DF2 relaxation of a slab in our DFT code (84 atoms): 53 s on 16 vCPUs (Intel Xeon).", "rev-vdW-DF2 single point on a slab in our DFT code, with a search for lower electronic states, 3 runs (84 to 91 atoms): 37 to 302 s each on 16 vCPUs (AMD EPYC, Intel Xeon).", "r²SCAN+rVV10 single point on a slab in our DFT code, with a search for lower electronic states, 2 runs (84 to 91 atoms): 130 to 280 s each on 16 vCPUs (AMD EPYC).", "optB88-vdW single point on a slab in our DFT code, with a search for lower electronic states, 2 runs (84 to 91 atoms): 41 to 73 s each on 16 vCPUs (AMD EPYC, Intel Xeon).", "RPBE single point on a slab in our DFT code, with a search for lower electronic states, 2 runs (84 to 91 atoms): 44 to 46 s each on 16 vCPUs (AMD EPYC, Intel Xeon).", "searches for saddles and their ends with a learned potential, and not DFT (91 atoms): 6 s on one shared H100.", "rev-vdW-DF2 force constants of an adsorbate by finite differences in our DFT code, 2 runs (91 atoms): 300 to 459 s each on 16 vCPUs (AMD EPYC)."]}